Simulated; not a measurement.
{"formula": "Tl2GeTe5", "space_group": "P4/mbm", "property": "relaxed structure and formation energy", "method": {"name": "r²SCAN+rVV10", "program": "our DFT code"}, "notes": ["A learned potential took the relaxation's first steps, and DFT finished it. No distortion of lower symmetry was looked for, except any that an order of spins or orbitals brings, so the crystal may be unstable against one.", "The values with spin–orbit coupling rest on a further run, with no atom moved. All the others leave it out. In our tests on six compounds, our DFT code and VASP differed by 0.01 eV per atom on average in the coupling's effect on the formation energy.", "The hull is built from a list of measured and predicted phases of these elements, in the same method. Most of those were relaxed by a learned potential and then loosely by DFT, which in a few left the potential's cell as it was.", "Without spin–orbit coupling, which lowers free atoms of Tl, Pb, Bi and Po, the cohesive energy is too high.", "A label such as Tl1 counts that element's sites, in the structure's order.", "The formation energy is relative to hcp Tl, diamond Ge and trigonal Te.", "Its band edges weren't searched for again with spin–orbit coupling, so its gap with that may be too wide. Its two gaps alone don't show whether spin–orbit coupling has inverted the bands."], "caution": "Some of these results are doubtful; see the notes after them.", "values": {"formation_energy_eV_per_atom": -0.189, "energy_above_hull_meV_per_atom": 0, "cohesive_energy_eV_per_atom": 2.85, "band_gap_eV": 0.0, "states_at_fermi_level_per_eV_per_atom": 0.03, "unenhanced_sommerfeld_coefficient_mJ_per_K2_per_mol_of_atoms": 0.07, "density_g_per_cm3": 7.19, "volume_Å3_per_atom": 32.31, "magnetic_order": "none", "formation_energy_with_spin_orbit_eV_per_atom": -0.154, "band_gap_with_spin_orbit_eV": 0.07, "dimensions_of_bonding": 3, "is_polar": false, "nearest_neighbours_Å": {"Ge–Te": 2.6, "Te–Te": 2.93, "Tl–Te": 3.4}, "neighbours": {"Tl1": "8 Te (4 at 3.40 and 4 at 3.58 Å) and 1 Tl at 3.59 Å", "Tl2": "12 Te (4 at 3.54, 4 at 3.85 and 4 at 4.16 Å) and 2 Tl at 3.70 and 3.84 Å", "Ge": "4 Te (2 at 2.60 and 2 at 2.65 Å) [GeTe₄ tetrahedron, angles 96 to 113°]", "Te1": "4 Te (2 at 2.93 and 2 at 3.11 Å) and 4 Tl at 4.16 Å", "Te2": "2 Ge at 2.65 Å (84° apart) and 4 Tl at 3.58 Å", "Te3": "2 Te at 2.93 Å (81° apart) and 4 Tl at 3.54 Å", "Te4": "1 Ge at 2.60 Å, 1 Te at 3.11 Å and 4 Tl (2 at 3.40 and 2 at 3.85 Å)"}, "shortest_distances_of_other_pairs_Å": {"Ge–Ge": 3.56}, "lowest_mixture_of_other_formulas": [{"formula": "Tl2GeTe3", "space_group": "Pnma", "share_of_atoms": 0.75, "formation_energy_eV_per_atom": -0.247, "structure_is_from": "the Materials Project"}, {"formula": "Te", "share_of_atoms": 0.25}], "energy_above_that_mixture_meV_per_atom": -3}, "measured": ["Measured: band gap 0.17 eV (Seebeck curve shape).", "Measured: density 7.34 g/cm³ (tetragonal, X-ray density)."], "structure": {"cell": {"a": 8.312, "c": 14.965}, "sites": [["Tl", "4e", 0, 0, 0.12], ["Tl", "4e", 0, 0, 0.3764], ["Ge", "4f", 0, 0.5, 0.1191], ["Te", "4f", 0, 0.5, 0.3721], ["Te", "4g", 0.1673, 0.6673, 0], ["Te", "4h", 0.3108, 0.8108, 0.5], ["Te", "8k", 0.3197, 0.8197, 0.2198]], "relaxed_in": "r²SCAN+rVV10", "before_relaxation": {"source": "a calculated one from the Materials Project", "space_group": "P4/mbm", "cell": {"a": 8.449, "c": 15.063}, "sites": [["Tl", "4e", 0, 0, 0.1207], ["Tl", "4e", 0, 0, 0.3779], ["Ge", "4f", 0, 0.5, 0.1184], ["Te", "4f", 0, 0.5, 0.372], ["Te", "4g", 0.1649, 0.6649, 0], ["Te", "4h", 0.3138, 0.8138, 0.5], ["Te", "8k", 0.3233, 0.8233, 0.2192]]}}, "notes_on_the_results": {"notes": ["The states at the Fermi level are averaged over about 0.1 eV. Its bands overlap so little that this average may be what gives it most of them, so they and the Sommerfeld coefficient are only rough.", "Its formula gives only the ratio of its atoms. Judged by their distances, some form Te4 groups.", "Through its 8 Te, Tl1 shares faces with 2 Tl, edges with 4 Tl and 4 Ge, and corners with 8 Tl and 4 Ge. Through its 12 Te, Tl2 shares faces with 6 Tl, and corners with 12 Tl and 4 Ge. Through its 4 Te, Ge shares edges with 4 Tl and 1 Ge, and corners with 8 Tl.", "Learned potentials relaxed some other structures of this formula and put them higher, and DFT didn't calculate them, so one may still be lower. The nearest is in space group I4/mcm, and is estimated to lie about 15 meV per atom higher.", "The relaxed crystal is itself among the listed phases, one from the Materials Project, and the Materials Project or the COD lists a sample in its space group.", "No moments survive from a start with parallel spins.", "Any gap is under 0.05 eV, as the valence and conduction bands touch or nearly do.", "Its bands, in r²SCAN+rVV10, touch or overlap only slightly, and that functional can close a real gap."], "on_the_method": {"known_error": "On compounds with a large volume per atom in our tests, it missed measured formation enthalpies by 0.06 eV per atom and volumes by 1.7% on average. Its competing phases and elements may have used any of our builds. Put on one zero, their energies agreed within 0.13 meV per atom in nine of ten, but about one magnetic run in fifty ended in another state."}}, "run_times": {"relaxation_and_ground_state": ["The learned potential PET-MAD, first guess at the structure, which DFT may not use (32 atoms): 14 s on 4 vCPUs (AMD EPYC).", "Our DFT code, r²SCAN+rVV10 single point, 3 runs (32 atoms): from 20 s (18 k-points, spin-polarised, light settings) to 54 s (8 k-points, spin-polarised) on 4 vCPUs (Intel Xeon), summing to 1.9 min.", "Our DFT code, r²SCAN+rVV10 relaxation (32 atoms, 75 k-points, 8 steps): 6 s on one H100 GPU.", "Our DFT code, r²SCAN+rVV10 relaxation (32 atoms, 75 k-points, 2 steps): 23 s on 16 vCPUs (Intel Xeon 6975P-C).", "Our DFT code, r²SCAN+rVV10 single point with band energies (32 atoms, 36 k-points, bands at 25 k-points): 5.3 min on 4 vCPUs (AMD EPYC 7R43).", "Our DFT code, r²SCAN+rVV10 single point with band energies (32 atoms, 36 k-points, bands at 11 k-points): 13 s on 16 vCPUs (AMD EPYC 9R45).", "Our DFT code, r²SCAN+rVV10 single point with band energies (32 atoms, 36 k-points, bands at 13 k-points): 3 s on one H100 GPU.", "Our DFT code, r²SCAN+rVV10 single point with density of states (32 atoms, 18 k-points, 144-point k-mesh for the density of states): 34 s on 4 vCPUs (AMD EPYC 9R45).", "Our DFT code, r²SCAN+rVV10+SOC single point with density of states (32 atoms, 18 k-points, 144-point k-mesh for the density of states): 16 min on 16 vCPUs (AMD EPYC).", "Our DFT code, r²SCAN+rVV10+SOC single point with band energies (32 atoms, 18 k-points, bands at 10 k-points): 41 s on 16 vCPUs (AMD EPYC 9R45).", "Together these used 5.3 vCPU-hours and 9 s of an H100."]}}